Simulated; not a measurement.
{"series": "Ga in conducting nitrides, on a metal's site", "what_changes": "the host", "about": "These values are gathered from the members' own records, and the series may have further members that aren't given here. A pair of members is compared in the methods that have both. The methods disagree on it if two put it in opposite orders, each by more than any stated margin, and it's otherwise too close to tell if one is within that margin. Signs are counted likewise. A percentage is null where the mean size is within the margin. Agreement between methods doesn't show that they're right.", "quantities": [{"quantity": "the solution energy from the guest's element, with the replaced atom going to its own pure element, in eV", "methods_and_checks": ["Calculated in the DFT code at 0 K, at r²SCAN's structures, which began from a learned potential's search. The other methods are single points. These solution energies haven't been checked against measurements."], "members": [{"member": "TiN (Ti site)", "r²SCAN": 4.36, "PBEsol": 4.41, "RPBE": 4.22}, {"member": "Ti₂AlN (Al site)", "r²SCAN": -0.1, "PBEsol": -0.19, "RPBE": -0.09, "optB86b-vdW": -0.13}, {"member": "Ti₂AlN (Ti site)", "r²SCAN": 3.24, "PBEsol": 3.15, "RPBE": 3.01, "optB86b-vdW": 3.13}, {"member": "Ti₂N (Ti site)", "r²SCAN": 3.23, "PBEsol": 3.1, "RPBE": 3.0, "optB86b-vdW": 3.1}, {"member": "ordered TiAlN₂ (Al site)", "r²SCAN": 2.75, "PBEsol": 2.68, "RPBE": 2.66, "optB86b-vdW": 2.8}, {"member": "ordered TiAlN₂ (Ti site)", "r²SCAN": 3.65, "PBEsol": 3.67, "RPBE": 3.54, "optB86b-vdW": 3.72}, {"member": "ordered Ti₂CN (Ti site)", "r²SCAN": 4.65, "PBEsol": 4.67, "RPBE": 4.5, "optB86b-vdW": 4.7}, {"member": "V₂N (V site)", "r²SCAN": 2.75, "PBEsol": 2.68, "RPBE": 2.61, "optB86b-vdW": 2.71}, {"member": "hexagonal VN (V site)", "PBEsol": 4.74, "RPBE": 4.57, "optB86b-vdW": 4.77}, {"member": "ZrN (Zr site)", "r²SCAN": 4.6, "PBEsol": 4.6, "RPBE": 4.36, "optB86b-vdW": 4.61}, {"member": "Nb₂N (Nb site)", "r²SCAN": 2.3, "PBEsol": 2.27, "RPBE": 2.17, "optB86b-vdW": 2.28}, {"member": "Nb₄N₃ (Nb site)", "r²SCAN": 2.69, "PBEsol": 2.75, "RPBE": 2.53, "optB86b-vdW": 2.68}, {"member": "hexagonal NbN (Nb site)", "r²SCAN": 4.36, "PBEsol": 4.01, "RPBE": 3.9, "optB86b-vdW": 4.08}, {"member": "orthorhombic MoN (Mo site)", "note": "Its own record lists a doubt.", "r²SCAN": 1.99, "PBEsol": 2.04, "RPBE": 1.96, "optB86b-vdW": 2.08}, {"member": "tetragonal Mo₂N (Mo site)", "note": "Its own record lists a doubt.", "r²SCAN": 0.62, "PBEsol": 0.7, "RPBE": 0.61, "optB86b-vdW": 0.7}, {"member": "HfN (Hf site)", "r²SCAN": 4.35, "PBEsol": 4.38, "RPBE": 4.09, "optB86b-vdW": 4.37}, {"member": "Ta₂N (Ta site)", "r²SCAN": 2.51, "PBEsol": 2.44, "RPBE": 2.33, "optB86b-vdW": 2.46}, {"member": "Ta₄N₅ (Ta site)", "r²SCAN": 2.92, "PBEsol": 3.35, "RPBE": 3.07, "optB86b-vdW": 3.28}, {"member": "Ta₅N₆ (Ta site)", "note": "Its own record lists a doubt.", "r²SCAN": 1.84, "PBEsol": 2.15, "RPBE": 1.97, "optB86b-vdW": 2.13}, {"member": "ordered Ta₄N₃ (Ta site)", "note": "Its own record lists a doubt.", "r²SCAN": 2.22, "PBEsol": 2.45, "RPBE": 2.03, "optB86b-vdW": 2.31}, {"member": "ordered TiTaN₂ (Ta site)", "r²SCAN": 2.38, "RPBE": 2.49, "optB86b-vdW": 2.68}, {"member": "ordered TiTaN₂ (Ti site)", "r²SCAN": 3.98, "PBEsol": 4.22, "RPBE": 3.93, "optB86b-vdW": 4.2}, {"member": "ε-TaN (Ta site)", "note": "Its own record lists a doubt.", "r²SCAN": 3.28, "PBEsol": 3.09, "RPBE": 3.06, "optB86b-vdW": 3.14}, {"member": "θ-TaN (Ta site)", "r²SCAN": 4.29, "PBEsol": 3.99, "RPBE": 3.79, "optB86b-vdW": 4.03}, {"member": "NbO-type WN (W site)", "r²SCAN": 2.72, "RPBE": 2.71, "optB86b-vdW": 2.75}, {"member": "tetragonal W₂N (W site)", "note": "Its own record lists a doubt.", "r²SCAN": 0.63, "PBEsol": 0.61, "RPBE": 0.53, "optB86b-vdW": 0.63}]}, {"quantity": "the migration barrier of the guest and a vacancy as a pair, along the easiest direction, in eV"}, {"quantity": "the activation energy at a fixed concentration of vacancies, in eV"}, {"quantity": "the binding energy of the lowest pair of the guest and a vacancy, positive where they attract, in eV"}]}